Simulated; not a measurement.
{"formula": "WCl4", "space_group": "C2/m", "property": "relaxed structure and ground state", "method": {"name": "vdW-DF2", "program": "VASP 6.6.1", "in_general": "The crystal is relaxed with density functional theory in VASP, a plane-wave PAW code, using vdW-DF2, a nonlocal van der Waals functional, with spin. DFT starts from a learned potential's guess (PET-MAD or PET-OMat) where that lies near the starting structure, and from the starting structure too where the guess goes far. A few collinear magnetic orders are tried wherever a moment survives, and the relaxation keeps the starting symmetry unless such an order lowers it. All this is at 0 K, for perfectly ordered crystals, without zero-point energy, spin–orbit coupling or a Hubbard U. VASP gives the energies, forces and stresses, and our own optimiser moves the atoms and the cell, with the stress corrected for the finite cutoff."}, "values": {"volume_Å3_per_atom": 25.21, "density_g_per_cm3": 4.29, "formation_energy_eV_per_atom": -1.101, "band_gap_eV": 0.17, "least_direct_gap_eV": 0.26, "magnetic_order": "none"}, "structure": {"cell": {"a": 12.131, "b": 6.656, "c": 8.279, "beta": 131.04}, "sites": [["W", "4g", 0, 0.2038, 0], ["Cl", "4i", 0.2191, 0, 0.1893], ["Cl", "4i", 0.3167, 0, 0.8415], ["Cl", "8j", 0.023, 0.2385, 0.3029]], "relaxed_in": "vdW-DF2", "starting_structure": "a calculated one from the Materials Project", "before_relaxation": {"space_group": "C2/m", "cell": {"a": 12.186, "b": 6.467, "c": 8.289, "beta": 130.82}, "sites": [["W", "4g", 0, 0.2036, 0], ["Cl", "4i", 0.212, 0, 0.1833], ["Cl", "4i", 0.3233, 0, 0.8472], ["Cl", "8j", 0.0216, 0.2383, 0.295]]}}, "notes_on_the_results": {"notes": ["Relaxed WCl₄: space group C2/m, 10 atoms in the primitive cell, 25.21 Å³ per atom, 4.29 g/cm³", "Neighbours: W has 6 Cl (2 at 2.35, 2 at 2.43 and 2 at 2.59 Å) and 1 W at 2.71 Å [WCl₆ octahedron, uneven bonds, angles 81 to 112°]. Cl1 has 2 W at 2.43 Å (68° apart). Cl2 has 2 W at 2.59 Å (99° apart). Cl3 has 1 W at 2.35 Å.", "The strongest bonds, judged by their lengths, form chains, and the shortest contact between those is Cl–Cl at 3.60 Å.", "Formation energy: −1.101 eV per atom, from bcc W (space group Im-3m) and Cl₂ molecules.", "Magnetism: no moments. No lower state came from starting with parallel or opposed spins.", "Band gap (vdW-DF2): 0.17 eV, indirect, from a point near k = (0, 0.75, 0) to the zone-boundary point k = (1, 0, −0.5). The least direct gap is 0.26 eV, at a point near k = (0, 0.72, 0). Here k is in the reciprocal axes of the conventional cell."]}, "run_times": {"this_calculation": ["VASP, vdW-DF2 single point, 4 runs (10 atoms): from 45 s (45 k-points, light settings) to 2.9 min (128 k-points) on 16 vCPUs, summing to 6.1 min.", "The learned potential PET-OMat, finite-difference Hessian to precondition DFT's relaxation, 2 runs (10 atoms): 10 s each on 4 vCPUs (AMD EPYC).", "VASP, vdW-DF2 relaxation, 2 runs (10 atoms): 3.6 min (100 k-points, 3 steps) and 5.7 min (45 k-points, 7 steps) on 16 vCPUs (Intel Xeon).", "VASP, vdW-DF2 single point with band energies (10 atoms, 100 k-points, bands at 192 k-points): 2.5 min on 16 vCPUs (AMD EPYC).", "Together these used 4.8 vCPU-hours."]}}